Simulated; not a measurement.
{"formula": "TaCoRh2", "space_group": "P4/mmm", "property": "magnetic moments under pressure", "method": {"name": "r²SCAN, from cells of slightly less and more volume with the shape and atoms relaxed, at 0 K", "program": "dft", "known_error": "In our tests of r²SCAN on three strongly magnetic metals, the net moment's fall with pressure was within 12% of the measured one in two of them, but three times too small in YFe₂, and in 29 crystals whose d ln m/d ln V was 1 or more, another meta-GGA found no magnetic order in half, and typically differed by a factor of two in the rest."}, "notes": ["The values leave out spin–orbit coupling.", "The remaining notes are on the crystal's structure and ground state.", "r²SCAN puts the magnetic metals Cr, Fe and Co too low in energy beside many of their compounds, so one that has been made can seem unstable, most of all where that element is among its competing phases.", "r²SCAN can give a metal moments that are too large, or that the real one lacks, and can choose the wrong order."], "caution": "Some of these results are doubtful; see the notes after them.", "structure": {"cell": {"a": 3.866, "c": 3.713}, "sites": [["Ta", "1a", 0, 0, 0], ["Co", "1c", 0.5, 0.5, 0], ["Rh", "2e", 0, 0.5, 0.5]], "relaxed_in": "r²SCAN", "starting_structure": "a calculated one from the Alexandria database"}, "values": {"log_moment_slope_with_log_volume": 1.33, "hydrostatic_bulk_modulus_GPa": 247}, "ground_state": {"method": "r²SCAN", "program": "dft", "energy_above_hull_meV_per_atom": 12, "magnetic_order": "ferromagnetic"}, "notes_on_the_results": {"notes": ["With 2% less and more volume (steps of 0.02 in ln V), and the shape and atoms relaxed, in the same magnetic order, the pressure changes by +5.16 and −4.72 GPa, which is a bulk modulus of 247 GPa. Each 1% of volume changes a by 0.39% and c by 0.21%.", "The integral of the spin density's size, which is 0.65 μB per atom, changes by −2.74% when squeezed and by +2.59% when stretched, so d ln m/d ln V is 1.33. The net moment changes by −0.030 and +0.026 μB per formula unit.", "Its elastic constants didn't settle whether the structure is mechanically stable, and these results are for it with its symmetry kept."]}, "run_times": {"this_property": ["r²SCAN relaxation in a fixed cell, 5 runs (4 atoms, 3,744 k-points, spin-polarised, 1 step): 7 to 14 s each on 16 vCPUs, summing to 51 s."]}}